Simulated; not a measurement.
{"formula": "YInI6", "space_group": "C2", "property": "effective masses", "method": {"name": "r²SCAN+rVV10 without spin–orbit coupling or phonons, as the bare bands' conductivity masses, averaged over each edge's carriers at 300 K", "program": "The DFT code and BoltzTraP2 26.3.1", "known_error": "In our tests against HSE06 with spin–orbit coupling, r²SCAN's mean masses were 8% off for the electrons of 12 semiconductors and 13% off for the holes of nine, which were mostly too light."}, "notes": ["The layers lie in the ab plane.", "A carrier's mass is the harmonic mean over directions.", "The distance to the next band is the least at one k-point, among the states within 0.1 eV of the edge.", "Spin–orbit coupling on its heavy atoms can change the masses markedly.", "Coordinates of k are in the reciprocal axes of the conventional cell.", "The remaining notes are on the crystal's structure and ground state.", "The gap of a halide in r²SCAN+rVV10 is typically 25 to 35% too narrow, by our tests.", "With spin–orbit coupling a gap in r²SCAN+rVV10 is usually too narrow, so it needn't be nearer the real one than the gap without."], "caution": "Some of these results are doubtful; see the notes after them.", "structure": {"cell": {"a": 7.382, "b": 12.791, "c": 7.348, "beta": 109.2}, "sites": [["Y", "2a", 0, 0, 0], ["In", "2a", 0, 0.3328, 0], ["I", "4c", 0.2382, 0.1707, 0.2518], ["I", "4c", 0.2412, 0.3344, 0.7539], ["I", "4c", 0.2454, 0.4927, 0.2491]], "relaxed_in": "r²SCAN+rVV10", "starting_structure": "a calculated one from the Open Quantum Materials Database"}, "values": {"electron_mass_mₑ": 1.5, "electron_masses_by_direction_mₑ": {"at 7° from the normal to the bc plane": 1.0, "along b": 1.7, "at 7° from c": 2.4}, "electron_mass_within_layers_mₑ": 1.4, "electron_density_of_states_mass_mₑ": 2.4, "effective_density_of_conduction_states_at_300_K_per_cm3": 9e+19, "conduction_bottom_at": "near k = (0.64, 0, −0.54)", "distance_to_the_next_conduction_band_eV": 1.55, "hole_mass_mₑ": 1.4, "hole_masses_by_direction_mₑ": {"at 4° from [101]": 0.69, "at 4° from [10−1]": 2.6, "along b": 3.5}, "hole_mass_within_layers_mₑ": 2.1, "hole_density_of_states_mass_mₑ": 1.7, "effective_density_of_valence_states_at_300_K_per_cm3": 5.7e+19, "valence_top_at": "zone-boundary point k = (0, 1, 0)", "distance_to_the_next_valence_band_eV": 0.04}, "ground_state": {"method": "r²SCAN+rVV10", "program": "dft", "energy_above_hull_meV_per_atom": 14, "magnetic_order": "none"}, "notes_on_the_results": {"notes": ["With spin–orbit coupling the valence top is at Γ, so the holes' masses may differ from these."]}, "run_times": {"this_property": ["r²SCAN+rVV10 single point with band energies, 5 runs (8 atoms, 3×3×3 k-mesh): from 18 s (bands at 63 k-points) to 39 s (bands at 320 k-points) on 16 vCPUs (Intel Xeon), summing to 2.6 min.", "r²SCAN+rVV10 single point with band energies (8 atoms, 3×3×3 k-mesh, bands at 1 k-point): 23 s on 4 vCPUs (Intel Xeon).", "BoltzTraP2, band interpolation and Boltzmann transport (8 atoms, 6 bands, 591 irreducible k-points): 6 s on 4 vCPUs (Intel Xeon).", "Together these used 44 vCPU-minutes."]}}